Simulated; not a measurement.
{"formula": "Ba2La3Si3O12F", "space_group": "P6_3/m", "property": "spin–orbit splittings at the band edges", "method": {"name": "r²SCAN with spin–orbit coupling", "program": "dft", "known_error": "In our tests on 11 semiconductors with no atom heavier than tellurium, r²SCAN's split-off energies were typically 5% under the measured ones (in Carrier and Wei, arXiv:cond-mat/0403409), while its gaps are usually too narrow, and its spin splittings have had only one test against measurement (Sakano et al., arXiv:1205.3005)."}, "notes": ["The bands, and so the gap, were made self-consistent with spin–orbit coupling, with no atom moved.", "The crystal has an inversion, which with time reversal keeps every level twofold, so no band's spins are split.", "The remaining notes are on the crystal's structure and ground state.", "The gap in r²SCAN is typically 20 to 30% too narrow, by our tests."], "structure": {"cell": {"a": 9.937, "c": 7.395}, "sites": [["Ba", "4f", "1/3", "2/3", 0.0029], ["La", "6h", 0.2566, 0.0071, 0.25], ["Si", "6h", 0.0193, 0.638, 0.25], ["O", "6h", 0.0906, 0.5211, 0.25], ["O", "6h", 0.457, 0.2882, 0.25], ["O", "12i", 0.0866, 0.7555, 0.0752], ["F", "2a", 0, 0, 0.25]], "relaxed_in": "r²SCAN", "starting_structure": "a calculated one from the Open Quantum Materials Database"}, "values": {"r²SCAN_gap_without_the_coupling_eV": 5.35, "r²SCAN_gap_with_the_coupling_eV": 5.34, "valence_top_at": "Γ", "conduction_bottom_at": "Γ", "valence_spin_splitting_meV": 0, "valence_spin_splitting_coefficient_α_eV_Å": 0, "conduction_spin_splitting_meV": 0, "conduction_spin_splitting_coefficient_α_eV_Å": 0}, "ground_state": {"method": "r²SCAN", "program": "dft", "energy_above_hull_meV_per_atom": 0, "magnetic_order": "none"}, "notes_on_the_results": {"notes": ["Without the coupling, neither edge is a threefold level that lies clear of the other bands, so no split-off energy is given."]}, "run_times": {"this_property": ["r²SCAN+SOC single point with band energies (42 atoms, 3×3×3 k-mesh, with a search for the band edges over many further k-points): 43 s on 16 vCPUs (AMD EPYC)."]}}